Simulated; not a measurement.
{"formula": "Ba2ZnZrTe5", "space_group": "Cmc2_1", "property": "refractive index and optical absorption", "method": {"name": "r²SCAN+rVV10 by independent particles, moved to HSE06's gap, without excitons, local fields, phonons or spin–orbit coupling", "program": "dft", "known_error": "In our tests on 54 crystals with direct gaps over 1.2 eV, it missed the refractive index measured below the gap by 3% on average, while Abbe numbers were about a quarter too high, and absorption near the edge was often only half the measured."}, "notes": ["If p, d or f levels of Te form a band edge, spin–orbit coupling mixes them, which can brighten a weak or forbidden transition, though not one that parity forbids, and can shrink the spread between polarisations.", "The remaining notes are on the crystal's structure and ground state.", "The ground state's two gaps alone don't show whether spin–orbit coupling has inverted the bands.", "With spin–orbit coupling a gap in r²SCAN+rVV10 is usually too narrow, unless the bands are inverted, so it needn't be nearer the real one than the gap without."], "caution": "Some of these results are doubtful; see the notes after them.", "structure": {"cell": {"a": 4.41, "b": 19.943, "c": 13.859}, "sites": [["Ba", "4a", 0, 0.1146, 0], ["Ba", "4a", 0, 0.1263, 0.3764], ["Zn", "4a", 0, 0.4386, 0.248], ["Zr", "4a", 0, 0.2053, 0.6737], ["Te", "4a", 0, 0.058, 0.6412], ["Te", "4a", 0, 0.2888, 0.0339], ["Te", "4a", 0, 0.3043, 0.3193], ["Te", "4a", 0, 0.3487, 0.6852], ["Te", "4a", 0, 0.4997, 0.4114]], "relaxed_in": "r²SCAN+rVV10", "starting_structure": "a calculated one from the Alexandria database"}, "values": {"refractive_index_at_long_wavelengths": 3.06, "electronic_permittivity": 9.36, "refractive_index_at_589_nm": 4.01, "refractive_index_at_589_nm_by_polarisation": {"along a": 4.02, "along b": 4.29, "along c": 3.7}, "birefringence_at_long_wavelengths": 0.285, "birefringence_at_589_nm": 0.592, "abbe_number": null, "onset_of_direct_absorption_at_1_per_μm_eV": 0.96, "onset_above_band_gap_eV": 0.27, "onset_of_direct_absorption_at_10_per_μm_eV": 1.96, "direct_absorption_at_589_nm_per_μm": 22, "efficiency_of_an_ideal_solar_cell_0.5_μm_thick_by_direct_absorption_percent": 18.7}, "ground_state": {"method": "r²SCAN+rVV10", "program": "dft", "energy_above_hull_meV_per_atom": 25, "magnetic_order": "none"}, "notes_on_the_results": {"notes": ["Every transition is moved up by 0.31 eV, which makes the least direct gap 0.73 eV, as in HSE06. The band gap in HSE06 is 0.68 eV, and without phonons nothing is absorbed between the two.", "The transition across r²SCAN+rVV10's least direct gap, at Γ, is weak: its Kane energy 2|p|²/m is 0.02 eV, as a mean over polarisations (0.00 along a, 0.05 along b and 0.00 along c). That is summed over the 2 transitions within about 0.03 eV of the lowest. The first transition at that point whose mean Kane energy is 1 eV or more lies 1.33 eV higher.", "Some polarisation reaches 1 per μm at 0.93 eV, and at 1.03 eV all of them do, a spread of 0.11 eV. By axis, it is first reached at 0.93 eV along a, 1.03 eV along b and 0.99 eV along c.", "Up to 8 eV, the mean ε₂, smoothed by 0.1 eV, has peaks of 9.3 at 2.2 eV and 10 at 4.9 eV.", "Light of 589 nm lies above the direct gap, so the index there is the real part of a complex one, which we haven't tested and which can change fast with the wavelength. The mean index doesn't rise from 656 nm to 486, where it is 3.75 and 3.11, so it has no Abbe number.", "Sunlight (AM1.5G) offers 61.0 mA/cm² above the band gap of 0.68 eV, of which a film 500 nm thick on a mirror, with no reflection at its front, absorbs 50.4. With only the radiative loss of a perfect absorber with that gap, a film's efficiency would be 18.7%.", "Spin–orbit coupling, which is left out, narrows the least direct gap by 0.27 eV, and may move the onsets by as much. A solar cell's efficiency could be far from this one.", "The onsets share the error of HSE06's gap. In our tests on 27 semiconductors to which it gave under 1 eV, HSE06 missed the measured gap by 0.2 eV on average.", "The remaining notes are on the crystal's structure and ground state.", "In r²SCAN+rVV10, a gap as narrow as this crystal's is often half the real one, or less."]}, "run_times": {"this_property": ["HSE06 single point with band energies (18 atoms, 24 k-points, bands at 2 k-points): 35 s on 32 vCPUs (AMD EPYC).", "r²SCAN+rVV10 single point with independent-particle optics (18 atoms, 81 k-points, 259 bands, k·p interpolation between the k-points): 80 s on 16 vCPUs (AMD EPYC).", "r²SCAN+rVV10 single point with independent-particle optics (18 atoms, 81 k-points, 1 k-point for the optics, 55 empty bands): 59 s on 16 vCPUs (AMD EPYC).", "Together these used 56 vCPU-minutes."]}}